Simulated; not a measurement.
{"formula": "TiV6W5", "space_group": "Immm", "property": "magnetic moments under pressure", "method": {"name": "r²SCAN, from cells of slightly less and more volume with the shape and atoms relaxed, at 0 K", "program": "dft", "known_error": "In our tests of r²SCAN on three strongly magnetic metals, the net moment's fall with pressure was within 12% of the measured one in two of them, but three times too small in YFe₂, and in 29 crystals whose d ln m/d ln V was 1 or more, another meta-GGA found no magnetic order in half, and typically differed by a factor of two in the rest."}, "notes": ["The values leave out spin–orbit coupling."], "caution": "The crystal's structure or ground state is in some doubt; see the notes after the results.", "structure": {"cell": {"a": 4.333, "b": 6.148, "c": 13.07}, "sites": [["Ti", "2a", 0, 0, 0], ["V", "4h", 0, 0.244, 0.5], ["V", "8l", 0, 0.2526, 0.1686], ["W", "2d", 0.5, 0, 0.5], ["W", "4i", 0, 0, 0.3325], ["W", "4j", 0.5, 0, 0.1635]], "relaxed_in": "r²SCAN", "starting_structure": "a calculated one from the Alexandria database"}, "values": {"log_moment_slope_with_log_volume": 13.5, "hydrostatic_bulk_modulus_GPa": 233}, "ground_state": {"method": "r²SCAN", "program": "dft", "energy_above_hull_meV_per_atom": 17, "magnetic_order": "ferromagnetic", "kind_of_order_is_decided_in_this_method": false}, "notes_on_the_results": {"notes": ["With 2% less and more volume (steps of 0.02 in ln V), and the shape and atoms relaxed, in the same magnetic order, the pressure changes by +4.84 and −4.49 GPa, which is a bulk modulus of 233 GPa. Each 1% of volume changes a by 0.30%, b by 0.34% and c by 0.36%.", "The integral of the spin density's size, which is 0.12 μB per atom, changes by −31.11% when squeezed and by +22.70% when stretched, so d ln m/d ln V is 13.45. The net moment changes by −0.282 and +0.188 μB per formula unit.", "The remaining notes are on the crystal's structure and ground state.", "The magnetic order is undecided, since the lowest states are too close to rank with confidence. DFT often gives a metal weak moments that the real one lacks, so this one's may not be real."]}, "run_times": {"this_property": ["r²SCAN relaxation in a fixed cell, 8 runs (12 atoms, 480 k-points, spin-polarised): from 32 s (2 steps) to 67 s (4 steps) on 16 vCPUs, summing to 6.2 min."]}}